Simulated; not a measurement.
{"formula": "ZrSe", "space_group": "P6_3/mmc", "property": "plasma frequency and Fermi velocity", "method": {"name": "r²SCAN", "program": "The DFT code and BoltzTraP2 26.3.1", "known_error": "In our tests on 28 metals, its plasma frequencies missed the measured ones by 13% in the median and were mostly too high, most of all in the magnets Fe and FeSn, at 1.7 and 2.6 times the measured."}, "notes": ["BoltzTraP2 interpolated the bands from 1330 irreducible k-points. The sums over the Fermi surface are at 300 K, without spin–orbit coupling. The plasma frequency is Drude's, unscreened. All electrons are taken to have one mean free path λ, which isn't calculated. Correlations that make electrons heavier are left out."], "values": {"plasma_frequency_eV": 3.36, "rms_fermi_velocity_1e5_m_per_s": 4.72, "resistivity_times_mean_free_path_1e-16_ohm_m2": 24.7, "lowest_plasma_frequency_eV": 3.31, "highest_plasma_frequency_eV": 3.45, "resistivity_times_mean_free_path_along_best_axis_1e-16_ohm_m2": 24.0, "resistivity_times_mean_free_path_along_worst_axis_1e-16_ohm_m2": 25.1}, "structure": {"cell": {"a": 3.523, "c": 7.431}, "sites": [["Zr", "2a", 0, 0, 0], ["Se", "2c", "1/3", "2/3", 0.25]], "relaxed_in": "r²SCAN", "starting_structure": "a calculated one from the Alexandria database"}, "ground_state": {"method": "r²SCAN", "program": "dft", "energy_above_hull_meV_per_atom": 104, "magnetic_order": "none"}, "notes_on_the_results": {"notes": ["The plasma frequency is 3.31 eV in the ab plane and 3.45 along c, with a root mean square of 3.36. On their own k-mesh, these sums have 0.39 states per eV and atom at the Fermi level.", "The resistivity times λ is 25.1 × 10⁻¹⁶ Ω m² in the ab plane and 24.0 along c, with a harmonic mean of 24.7.", "The remaining notes are on the crystal's structure and ground state.", "The crystal lies 104 meV per atom above another structure of this formula, one from the Materials Project in space group P-6m2."]}, "run_times": {"this_property": ["r²SCAN single point with band energies, 6 runs (4 atoms, 726 k-points): from 10 s (bands at 84 k-points) to 18 s (bands at 490 k-points) on 4 vCPUs (AMD EPYC), summing to 79 s.", "r²SCAN single point with band energies (4 atoms, 726 k-points, bands at 1,330 k-points): 8 s on 16 vCPUs (AMD EPYC).", "BoltzTraP2, band interpolation and Boltzmann transport, 4 runs (4 atoms, 5 bands): from 7 s (84 irreducible k-points) to 16 s (1,330 irreducible k-points) on 4 vCPUs (AMD EPYC), summing to 41 s.", "Together these used 10 vCPU-minutes."]}}